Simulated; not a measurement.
{"formula": "SrAg2Ge2", "space_group": "I4/mmm", "property": "surface energy and work function", "of": {"face": "(0 0 1)", "terminations": ["Ge, with Sr at 1.23 Å beneath it as cut", "2 Ag, with Ge at 1.46 Å beneath it as cut"]}, "method": {"name": "r²SCAN on a slab", "program": "dft", "known_error": "In our r²SCAN tests, work functions were 0.2 eV too low on average and up to 0.7 (37 faces of 16 crystals), and five elements' mean surface energies within 21% of measurement; compounds' are untested."}, "notes": ["The surface stress is rough: in our test on one face of a metal, it went from 0.8 to 1.9 N/m with the mesh and the thickness.", "The cut breaks 20.0 Ag–Ge (2.67 Å) and 20.0 Sr–Ag (3.50 Å) bonds per nm², for the two new faces together.", "The slab's two sides differ, so its energy and stress are their means, and any pair of numbers is in the order of the terminations.", "The slab is bare and stoichiometric. A learned potential (PET-OMat) chose its cut and starting positions, from which r²SCAN relaxed it, with its middle held. A reconstruction may have been missed, and no other thickness was tried."], "structure": {"cell": {"a": 4.469, "c": 10.766}, "sites": [["Sr", "2a", 0, 0, 0], ["Ag", "4d", 0, 0.5, 0.25], ["Ge", "4e", 0, 0, 0.3861]], "relaxed_in": "r²SCAN", "starting_structure": "a measured one from the Crystallography Open Database", "slab": {"atoms": 15, "thickness_A": 16.1, "surface_cell": {"a": 4.47, "b": 4.47, "gamma": 90.0}}}, "values": {"mean_surface_energy_J_per_m2": 1.04, "work_function_eV": [4.61, 3.68], "mean_tensile_surface_stress_averaged_over_directions_N_per_m": -0.3, "outer_atoms_move_out_from_slab_middle_A": [{"Ge": -0.09}, {"Ag": -0.2}]}, "ground_state": {"method": "r²SCAN", "program": "dft", "energy_above_hull_meV_per_atom": 0, "magnetic_order": "none"}, "notes_on_the_results": {"notes": ["Another cut of this face gives 1.03 J/m²."]}, "run_times": {"this_property": ["The learned potential PET-OMat, first guess at the structure, which DFT may not use (5 atoms): 8 s on 4 vCPUs (AMD EPYC).", "The learned potential PET-OMat, screening and relaxations of candidate slabs, 3 runs (at most 112 atoms): from 32 s (1 face) to 2.9 min (12 faces) on 16 vCPUs, summing to 4.0 min.", "r²SCAN relaxation in a fixed cell, 5 runs (cell with vacuum): from 12 s (15 atoms, 81 k-points, 4 steps) to 80 s (20 atoms, 81 k-points, 6 steps) on 16 vCPUs (AMD EPYC), summing to 4.3 min.", "r²SCAN single point, 7 runs: from 14 s (15 atoms, 169 k-points, cell with vacuum) to 1.7 min (10 atoms, 1,008 k-points) on 16 vCPUs, summing to 6.4 min.", "r²SCAN single point, 3 runs (5 atoms): from 16 s (13×13×13 k-mesh) to 63 s (1,944 k-points) on 4 vCPUs (AMD EPYC), summing to 2.1 min.", "Together these used 4.1 vCPU-hours.", "These runs were for 5 cuts of its faces together."]}}